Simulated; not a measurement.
{"formula": "KAu5", "space_group": "P6/mmm", "property": "Seebeck coefficient against doping and temperature", "of": {"carriers": "electrons"}, "method": {"name": "Boltzmann equation at a constant relaxation time, on HSE06's bands with spin–orbit coupling, as our own script fitted them to its levels and r²SCAN's", "program": "The DFT code and BoltzTraP2 26.3.1", "known_error": "In our tests on five undoped semimetals at 300 K, it had the wrong sign in two, and missed the measured coefficients by 8 to 79 μV/K, while it gave another, Fe₂VAl, a false gap of about 1 eV. In later tests with the DFT code on ScAs and WSi₂, whose bands overlap by over 1 eV, it had the right signs, and missed their small coefficients by up to 7 μV/K. Our only test on a doped crystal whose bands overlap by over 0.1 eV in r²SCAN was Cu₃SbSe₄, which is really a semiconductor, and there it missed measured coefficients by up to 370 μV/K."}, "notes": ["Each mass is that of one parabolic band with as many electrons and the same conductivity or Seebeck coefficient. Those are of the electrons alone, and count the undoped crystal's own among them.", "The values without an axis are for grains of all orientations side by side.", "While one sign of carrier conducts, the coefficient depends on how the relaxation time changes with energy, and not on its length. The second set of values has scattering in proportion to the density of states, which in doped crystals missed measurements by more, nearly always falling short, and sometimes had the wrong sign. Among undoped semimetals it had the measured sign in CoSi, NbP, NbAs, TaAs and ScAs, but on r²SCAN's bands not in Fe₂VAl.", "Doping only moves the Fermi level in the static crystal's bands, which is crude at 10²¹ per cm³. Phonon drag and polarons are left out, and whether the crystal can be so doped or so heated isn't calculated."], "caution": "Some of these results are doubtful; see the notes after them.", "structure": {"cell": {"a": 5.739, "c": 4.498}, "sites": [["K", "1a", 0, 0, 0], ["Au", "2c", "1/3", "2/3", 0], ["Au", "3g", 0.5, 0, 0.5]], "relaxed_in": "r²SCAN", "starting_structure": "a measured one from the Crystallography Open Database"}, "values": {"seebeck_coefficient_microvolt_per_K": null}, "ground_state": {"method": "r²SCAN", "program": "dft", "energy_above_hull_meV_per_atom": 0, "magnetic_order": "none"}, "notes_on_the_results": {"notes": ["The interpolation misses further points by about 24 meV, which is more than our check allows. So the figures are only a guide, and aren't counted as this crystal's values.", "The bands are r²SCAN's, corrected by a fit to HSE06's own levels at 66 k-points. Near the edges the fit misses a point that is left out of it by about 26 meV, on average.", "The bands have an overlap of 2.15 eV, against an overlap of 1.80 eV in r²SCAN with spin–orbit coupling. A narrow gap or an overlap can change much with the method, and these results with it. HSE06 was made self-consistent on a thin k-mesh, which can widen a narrow gap by about 0.05 eV.", "Within 0.3 eV of their bottom, the conduction bands have minima at H (2 valleys). Valleys with a barrier of under 15 meV between them count as one.", "BoltzTraP2 interpolated the bands from 740 k-points that symmetry leaves distinct, and misses further points in and around the overlap by about 24 meV.", "If the real crystal has a gap, even HSE06 may leave it too narrow or closed, since the structure was relaxed without one, which can move the bonds that set it.", "The undoped crystal's own electrons and holes change the coefficient by 10 μV/K or more up to 10²¹ per cm³ at 300 K, up to 10²¹ at 600 K and up to 10²¹ at 900 K, and the second set's often at heavier doping and lower temperature too. Those values hang on the overlap, and on giving electrons and holes the same relaxation time.", "The undoped values hang on the overlap, and the coefficient above all on the assumption that electrons and holes have the same relaxation time. At 300, 600 and 900 K the two sets disagree even in its sign, so the bands alone don't settle it.", "The highest power factor is sought among the dopings of 10¹⁷ to 10²¹ per cm³ that give the coefficient the carriers' own sign, and leave the Fermi level within 0.5 eV of the overlap. At 600 and 900 K it is still rising at one of those limits. At 300, 600 and 900 K its coefficient is under 100 μV/K in size, so the carriers' own conduction of heat would leave a poor thermoelectric."]}, "run_times": {"this_property": ["r²SCAN+SOC single point with band energies, 10 runs (6 atoms, 441 k-points): from 9 s (bands at 40 k-points) to 39 s (bands at 87 k-points) on 16 vCPUs, summing to 3.2 min.", "r²SCAN+SOC single point with band energies (6 atoms, 441 k-points, bands at 3 k-points): 18 s on 4 vCPUs (AMD EPYC).", "Gaussian-process model of a hybrid's correction to the bands, 5 runs: 1 to 2 s each on 4 vCPUs (Intel Xeon), summing to 6 s.", "HSE06+SOC single point with band energies, 4 runs (6 atoms, 36 k-points, light settings): from 54 s (bands at 13 k-points) to 71 s (bands at 18 k-points) on 16 vCPUs (AMD EPYC), summing to 4.0 min.", "BoltzTraP2, band interpolation and Boltzmann transport (6 atoms, 10 bands, 740 irreducible k-points): 40 s on 4 vCPUs (Intel Xeon).", "BoltzTraP2, band interpolation and search for valleys (6 atoms, 10 bands, 740 irreducible k-points): 33 s on 4 vCPUs (Intel Xeon).", "Together these used 2.0 vCPU-hours."]}}